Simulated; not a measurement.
{"material": "amorphous SiO₂/largely crystalline HfO₂ with an oxide layer of 75% Pm and 25% Mg", "family": "dipole layers between amorphous silica and largely crystalline hafnia", "design": {"dopant": "Pm", "codopant": "Mg", "share": 25}, "added_cations_1e14_per_cm2": {"Mg": 1.81, "Pm": 5.44}, "method": "Learned potentials made this structure. NEP89 quenched the two films, and PET-MAD relaxed them, and then, with every mass set to 25 u, melted the middle of the stack at 5000 K, held it at 3200 K for 4.5 ps, cooled it to 1400 K in 9 ps and then to 100 K, and relaxed it. r²SCAN in our DFT code at 500 eV (PAW, Γ point, dipole correction) then relaxed it for up to 12 steps, towards 0.12 eV/Å. Atoms tagged 0 stayed where the potentials put them, and those tagged 2 moved as one body. The undoped stacks' and crystalline oxides' values were calculated beforehand in our DFT code, with the same PAW files. A threshold shift is the vacuum step of a blank, which is the same stack with a layer of HfO₂, less this stack's. The learned potential is poor for open 4f shells, so it melted La in place of Pm, and only the DFT relaxation tells the two apart. There Pm is trivalent, with its 4f electrons held in the core, so their levels are left out of the gap.", "check_against_measurements": "This method missed its check: for six elements, differences between mean shifts were 0.32 V off, where 0.25 was allowed and predicting no change gives 0.44. That supports a large change's direction, and not its size. The other quantities are unchecked. No measured shift was compared for Pm.", "limits": "There is no silicon channel, gate metal or fixed charge, and the layer was put at the interface by hand. The potentials have no explicit long-range electrostatics. PET-MAD's energies favour large dipoles more than r²SCAN's do, so it probably exaggerates differences between layers. The slab's free faces can set its gap. The melt's height is fixed by an assumed volume for each oxide, which the added thickness mostly repeats.", "note": "This is one small glass. Its step scatters from glass to glass by 0.6 to 1.2 V, depending on the layer, so only the mean of many is a prediction. A state's shares are as our DFT code divides it among the atoms, and another division would give other shares.", "caution": "Some of these results are doubtful; see the notes after them.", "zero_of_the_shifts": "The blank only adds HfO₂ to HfO₂, which should shift nothing, yet its vacuum step lies 0.26 ± 0.05 V from that of the stack with no layer, for an unknown cause. So the zero of these shifts is unsure by about that much, and those from the blank were mostly more negative than the measured ones.", "threshold_shift_of_all_cells_V": {"mean": -0.619, "standard_error": 0.078, "cells": 128, "mean_from_the_stack_with_no_layer": -0.355}, "r2SCAN": {"vacuum_step_hafnia_less_silica_eV": -1.06, "slab_gap_eV": 4.081, "highest_filled_state_shares": {"Si": 0.0, "O": 0.93, "Hf": 0.02, "Pm": 0.03, "Mg": 0.01}, "lowest_empty_state_shares": {"Si": 0.0, "O": 0.4, "Hf": 0.59, "Pm": 0.0, "Mg": 0.0}, "threshold_shift_V": -0.188, "largest_force_left_eV_per_angstrom": 0.111, "dopants": {"Mg": {"effective_coordination_number": 4.0, "oxygen_bond_angstrom": 2.033, "share_of_its_oxygens_on_Si": 0.33, "share_of_its_oxygens_on_Hf": 0.56}, "Pm": {"effective_coordination_number": 4.45, "oxygen_bond_angstrom": 2.324, "share_of_its_oxygens_on_Si": 0.38, "share_of_its_oxygens_on_Hf": 0.57}}, "Si_O_Si_bridges": 42, "oxygens_on_one_Si": 12, "O_O_bonds": 0}, "structure_from_the_learned_potentials": {"cell_angstrom": [10.5, 10.5, 29.0], "elements": "Si O O O O O O Si O Si O O Si O Si Si O O O O O O O Si O Si Si Si O Si O O Si O Si O O O Si Si O O O O O O Si Si O O O O O O Si Si O O O O O Si Si O O O O Si O Si O Si Hf O O Hf O O Hf Hf Hf O O Hf O O Hf O O O O O O Hf Hf O O Hf O O O O O O O O Hf O O Hf O O Hf Hf O O Hf O O O O O O Hf O Hf O O O Hf O O O Hf Hf Hf Hf O O O O O Hf Hf O O O Pm Pm O Mg O O O Pm Pm Pm O O Pm Mg O O", "tags": "1110101010101110100110010101011000111110100101100001110011010011010000012111122211122211212122121112111211122212212212112221211112122121212122221111111111111111111", "positions_angstrom": [[8.904, 4.829, 11.553], [3.623, 9.477, 9.444], [5.056, 2.474, 11.87], [4.388, 4.452, 6.07], [2.193, 7.459, 11.946], [7.135, 4.186, 6.003], [10.282, 3.884, 11.491], [8.097, 5.47, 6.379], [7.724, 2.006, 12.08], [2.338, 1.19, 5.815], [6.464, 1.382, 9.805], [5.652, 2.505, 7.448], [4.611, 8.171, 9.374], [7.325, 6.744, 9.739], [9.827, 7.209, 17.248], [0.326, 8.301, 8.44], [9.396, 6.376, 11.171], [5.387, 7.601, 8.048], [7.51, 8.94, 6.981], [8.138, 8.813, 11.304], [3.491, 1.971, 13.986], [2.685, 3.723, 7.783], [7.8, 0.941, 7.572], [1.304, 3.882, 10.855], [9.202, 10.196, 5.426], [6.332, 1.563, 11.436], [0.176, 9.542, 5.757], [2.811, 7.059, 13.404], [9.549, 5.746, 5.678], [2.854, 0.21, 10.188], [7.91, 4.314, 10.304], [5.148, 8.707, 5.786], [6.307, 1.23, 8.219], [0.181, 9.492, 7.372], [2.232, 6.905, 10.446], [6.269, 8.251, 13.058], [9.415, 8.329, 9.229], [3.735, 6.894, 9.841], [7.35, 5.251, 9.096], [5.132, 10.328, 6.042], [8.129, 4.78, 12.936], [1.743, 5.409, 5.842], [5.978, 4.854, 8.284], [2.398, 3.154, 11.822], [0.517, 6.892, 7.649], [3.383, 1.619, 9.452], [3.532, 2.069, 12.377], [0.481, 6.482, 6.075], [0.49, 7.967, 5.29], [2.345, 2.781, 5.357], [3.814, 0.568, 5.497], [5.723, 8.578, 10.44], [1.4, 8.001, 9.6], [1.715, 5.359, 10.394], [2.765, 4.144, 6.212], [6.256, 7.944, 6.717], [8.497, 7.406, 16.343], [4.242, 6.342, 13.212], [8.501, 5.274, 7.954], [3.297, 0.542, 11.754], [6.557, 0.323, 5.38], [7.849, 10.387, 6.31], [6.56, 9.017, 11.712], [1.267, 0.129, 10.082], [1.267, 0.123, 5.185], [1.076, 2.864, 9.562], [5.297, 0.058, 7.668], [2.272, 2.344, 8.528], [1.971, 1.234, 7.398], [5.749, 4.013, 6.894], [7.004, 6.656, 6.099], [8.602, 7.545, 10.365], [9.981, 2.141, 23.38], [2.011, 0.408, 20.155], [0.662, 10.37, 16.081], [0.426, 5.385, 19.746], [7.297, 0.464, 20.163], [3.583, 3.89, 23.806], [2.14, 7.389, 22.285], [4.731, 5.638, 23.372], [3.022, 3.812, 18.437], [8.972, 2.026, 15.406], [7.17, 9.34, 17.874], [9.979, 5.64, 23.388], [5.981, 5.639, 21.788], [6.023, 0.388, 23.754], [0.29, 2.116, 19.619], [9.815, 3.854, 20.025], [8.831, 7.392, 23.815], [3.969, 0.768, 16.529], [8.834, 0.397, 23.814], [5.679, 7.818, 15.491], [8.832, 3.889, 23.81], [4.73, 9.136, 23.378], [0.839, 9.276, 19.664], [0.73, 9.134, 21.803], [6.389, 2.316, 17.52], [1.814, 5.408, 15.936], [1.722, 7.334, 20.083], [0.774, 3.892, 23.753], [0.557, 7.087, 16.22], [6.155, 1.14, 14.771], [9.446, 2.229, 18.093], [3.258, 9.137, 21.991], [7.205, 7.363, 20.168], [3.109, 7.032, 16.589], [3.184, 7.15, 18.483], [8.51, 2.142, 21.991], [0.774, 0.391, 23.753], [7.396, 7.391, 22.281], [4.194, 5.383, 19.183], [3.583, 7.389, 23.805], [9.982, 9.14, 23.39], [6.13, 5.683, 19.603], [8.509, 9.143, 22.004], [3.255, 5.639, 21.989], [5.139, 2.434, 15.846], [0.737, 2.14, 21.797], [6.879, 3.86, 20.048], [4.889, 0.064, 19.346], [0.729, 5.644, 21.801], [3.262, 2.138, 21.996], [6.024, 3.896, 23.753], [6.144, 2.021, 19.489], [3.583, 0.387, 23.809], [6.319, 9.235, 19.681], [1.782, 2.133, 18.152], [0.384, 4.078, 15.946], [6.752, 5.651, 17.718], [7.397, 0.392, 22.286], [5.137, 7.744, 18.69], [8.508, 5.642, 22.0], [6.023, 7.385, 23.749], [6.648, 7.57, 17.086], [7.394, 3.892, 22.281], [3.231, 0.596, 18.364], [4.73, 2.139, 23.385], [10.025, 0.239, 19.526], [5.984, 2.145, 21.802], [4.216, 2.415, 19.148], [0.773, 7.391, 23.763], [5.984, 9.135, 21.796], [2.145, 3.888, 22.28], [2.146, 0.388, 22.282], [2.811, 8.468, 14.263], [0.17, 1.2, 12.922], [1.867, 5.913, 14.059], [8.582, 3.87, 16.844], [9.091, 0.2, 17.118], [2.411, 9.158, 18.222], [1.751, 8.684, 15.972], [6.099, 0.045, 12.037], [9.64, 5.922, 18.227], [1.857, 3.884, 20.164], [0.898, 1.859, 14.933], [4.839, 9.774, 14.37], [9.91, 1.089, 11.048], [6.437, 3.812, 15.087], [10.11, 8.479, 18.229], [6.244, 5.975, 13.922], [7.608, 2.432, 14.037], [1.779, 5.48, 18.165], [3.416, 3.927, 16.439]]}, "structure_after_r2SCAN": {"cell_angstrom": [10.5, 10.5, 29.0], "elements": "Si O O O O O O Si O Si O O Si O Si Si O O O O O O O Si O Si Si Si O Si O O Si O Si O O O Si Si O O O O O O Si Si O O O O O O Si Si O O O O O Si Si O O O O Si O Si O Si Hf O O Hf O O Hf Hf Hf O O Hf O O Hf O O O O O O Hf Hf O O Hf O O O O O O O O Hf O O Hf O O Hf Hf O O Hf O O O O O O Hf O Hf O O O Hf O O O Hf Hf Hf Hf O O O O O Hf Hf O O O Pm Pm O Mg O O O Pm Pm Pm O O Pm Mg O O", "tags": "1110101010101110100110010101011000111110100101100001110011010011010000012111122211122211212122121112111211122212212212112221211112122121212122221111111111111111111", "positions_angstrom": [[8.914, 4.854, 11.502], [3.66, 9.456, 9.519], [5.068, 2.372, 11.877], [4.388, 4.452, 6.07], [2.247, 7.361, 11.915], [7.135, 4.186, 6.003], [10.257, 3.846, 11.481], [8.097, 5.47, 6.379], [7.723, 1.766, 12.081], [2.338, 1.19, 5.815], [6.452, 1.347, 9.799], [5.652, 2.505, 7.448], [4.566, 8.084, 9.392], [7.325, 6.724, 9.697], [9.7, 6.798, 17.078], [0.326, 8.301, 8.44], [9.442, 6.366, 11.071], [5.387, 7.601, 8.048], [7.51, 8.94, 6.981], [8.057, 8.762, 11.23], [3.471, 2.047, 13.988], [2.685, 3.723, 7.783], [7.8, 0.941, 7.572], [1.293, 3.864, 10.85], [9.202, 10.196, 5.426], [6.3, 1.402, 11.427], [0.176, 9.542, 5.757], [2.832, 6.852, 13.353], [9.549, 5.746, 5.678], [2.824, 0.192, 10.208], [7.92, 4.284, 10.283], [5.148, 8.707, 5.786], [6.307, 1.23, 8.219], [0.181, 9.492, 7.372], [2.181, 6.86, 10.401], [6.38, 8.143, 13.156], [9.384, 8.326, 9.167], [3.607, 6.812, 9.647], [7.35, 5.229, 9.088], [5.132, 10.328, 6.042], [8.104, 4.907, 12.855], [1.743, 5.409, 5.842], [5.978, 4.854, 8.284], [2.434, 3.165, 11.772], [0.517, 6.892, 7.649], [3.366, 1.593, 9.45], [3.513, 2.049, 12.38], [0.481, 6.482, 6.075], [0.49, 7.967, 5.29], [2.345, 2.781, 5.357], [3.814, 0.568, 5.497], [5.554, 8.208, 10.642], [1.346, 8.015, 9.64], [1.627, 5.335, 10.347], [2.765, 4.144, 6.212], [6.256, 7.944, 6.717], [8.371, 6.943, 16.158], [4.284, 6.202, 13.125], [8.501, 5.274, 7.954], [3.231, 0.539, 11.774], [6.557, 0.323, 5.38], [7.849, 10.387, 6.31], [6.506, 8.853, 11.743], [1.234, 0.129, 10.088], [1.267, 0.123, 5.185], [1.058, 2.842, 9.557], [5.297, 0.058, 7.668], [2.272, 2.344, 8.528], [1.971, 1.234, 7.398], [5.749, 4.013, 6.894], [7.004, 6.656, 6.099], [8.598, 7.528, 10.305], [9.77, 1.738, 23.244], [1.839, -0.001, 20.003], [0.48, 10.046, 16.104], [0.263, 4.999, 19.6], [7.109, 0.081, 20.03], [3.372, 3.487, 23.671], [1.929, 6.986, 22.149], [4.52, 5.236, 23.237], [2.854, 3.423, 18.319], [8.853, 1.6, 15.402], [7.093, 8.941, 17.764], [9.768, 5.238, 23.253], [5.77, 5.236, 21.652], [5.812, -0.015, 23.618], [0.117, 1.738, 19.486], [9.648, 3.484, 19.9], [8.62, 6.989, 23.679], [3.806, 0.404, 16.362], [8.623, -0.006, 23.679], [5.592, 7.422, 15.473], [8.621, 3.486, 23.674], [4.518, 8.733, 23.243], [0.676, 8.868, 19.508], [0.519, 8.731, 21.667], [6.218, 2.013, 17.394], [1.695, 5.061, 15.784], [1.544, 6.936, 19.951], [0.563, 3.489, 23.617], [0.473, 6.755, 16.094], [5.981, 0.802, 14.67], [9.245, 1.856, 18.02], [3.047, 8.734, 21.855], [7.036, 6.961, 20.038], [3.039, 6.582, 16.474], [3.045, 6.74, 18.346], [8.299, 1.739, 21.855], [0.563, -0.012, 23.617], [7.185, 6.988, 22.146], [4.036, 4.974, 19.064], [3.371, 6.986, 23.67], [9.77, 8.737, 23.254], [5.964, 5.271, 19.486], [8.298, 8.74, 21.868], [3.044, 5.236, 21.854], [4.935, 2.164, 15.637], [0.526, 1.737, 21.662], [6.687, 3.45, 19.939], [4.732, -0.354, 19.12], [0.518, 5.241, 21.665], [3.05, 1.735, 21.86], [5.812, 3.493, 23.618], [5.953, 1.632, 19.326], [3.372, -0.016, 23.674], [6.16, 8.854, 19.546], [1.598, 1.759, 17.985], [0.203, 3.765, 15.82], [6.669, 5.209, 17.632], [7.186, -0.011, 22.151], [5.006, 7.328, 18.564], [8.297, 5.239, 21.864], [5.811, 6.982, 23.613], [6.587, 7.145, 17.038], [7.183, 3.489, 22.145], [3.053, 0.213, 18.192], [4.518, 1.736, 23.25], [9.867, -0.164, 19.36], [5.772, 1.742, 21.667], [4.013, 1.996, 19.038], [0.562, 6.988, 23.627], [5.772, 8.732, 21.66], [1.934, 3.486, 22.145], [1.935, -0.015, 22.146], [2.802, 8.228, 14.277], [0.29, 1.2, 12.966], [1.881, 5.671, 13.936], [8.4, 3.471, 16.775], [8.961, -0.17, 17.099], [2.25, 8.747, 18.057], [1.605, 8.408, 15.902], [5.974, -0.123, 11.936], [9.508, 5.482, 18.022], [1.669, 3.485, 20.024], [0.698, 1.572, 15.068], [4.839, 9.35, 14.437], [9.993, 1.195, 11.105], [6.374, 3.51, 14.971], [9.916, 8.059, 18.093], [6.244, 5.754, 13.887], [7.497, 1.956, 14.056], [1.629, 5.096, 18.023], [3.254, 3.569, 16.341]]}, "notes_on_the_results": {"known_limit": "Where our DFT code holds a lanthanide's 4f shell in the core, it uses pslibrary's PAW files with an added f projector. That projector was set by agreement with VASP, so a repeat in VASP isn't wholly independent. "}, "run_times": ["melt and quench of 2 cells with the learned potential PET-MAD, 64 runs (163 atoms): 2,687 to 6,973 s each on 4 vCPUs (AMD EPYC, Intel Xeon).", "r²SCAN relaxation in our DFT code, 128 runs (163 atoms): 160 to 1,145 s each on 16 vCPUs (AMD EPYC, Intel Xeon).", "HSE06 single point in our DFT code, 4 runs (163 atoms): 549 to 961 s each on 16 vCPUs (AMD EPYC, Intel Xeon)."]}